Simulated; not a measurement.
{"formula": "RbPbCo2Br8", "space_group": "R-3", "property": "Bader charges", "method": {"name": "r²SCAN+U+rVV10 (U = 2.3 eV on Co), with Bader's analysis of the density", "program": "our DFT code", "known_error": "In our tests on over 100 crystals, our DFT code's and VASP's mean charges of an element differed by 0.01 e in the median, and by about 0.3 e at most, in perchlorates, where our DFT code's match a calculation with all the electrons."}, "notes": ["A Bader charge is not an oxidation state: in a salt it's usually smaller, and in an alloy it also counts how the atoms share the space.", "Our own script averages the atoms' charges, and gives any maximum of the density on a bond between two like atoms of a non-metal or metalloid to those atoms.", "Electrons between the atoms, as in an electride, count as an atom's unless the density has a maximum there.", "The values leave out spin–orbit coupling.", "The remaining notes are on the crystal's structure and ground state.", "r²SCAN+U+rVV10 can choose the wrong magnetic order, or give one to a crystal that really has none."], "caution": "The crystal's structure or ground state is in some doubt; see the notes after the results.", "values": {"mean_charges_e": {"Rb": 0.88, "Pb": 1.26, "Co": 1.09, "Br": -0.54}, "mean_basin_volumes_Å3": {"Rb": 31.0, "Pb": 23.2, "Co": 13.7, "Br": 37.2}}, "structure": {"cell": {"a": 6.767, "c": 28.686}, "sites": [["Rb", "3a", 0, 0, 0], ["Pb", "3b", 0, 0, 0.5], ["Co", "6c", 0, 0, 0.2518], ["Br", "6c", 0, 0, 0.3337], ["Br", "18f", 0.0182, 0.3629, 0.5585]], "relaxed_in": "r²SCAN+U+rVV10 (U = 2.3 eV on Co)", "starting_structure": "a calculated one from the Alexandria database"}, "ground_state": {"method": "r²SCAN+U+rVV10", "program": "our DFT code", "energy_above_hull_meV_per_atom": 97, "magnetic_order": "antiferromagnetic", "kind_of_order_is_decided_in_this_method": false}, "notes_on_the_results": {"notes": ["The remaining notes are on the crystal's structure and ground state.", "The magnetic order is undecided, since the lowest states are too close to rank with confidence.", "The ground state's Fermi level lies about 0.1 eV below a gap of about 2.6 eV, with 2 holes between them for every 24 atoms.", "The crystal comes out as a metal with its U, which suits insulators: a U favours moments, and an order of charges or orbitals that would open a gap can be missed."]}, "run_times": {"this_property": ["Our DFT code, r²SCAN+U+rVV10 single point with Bader charges (24 atoms, 128 k-points, spin-polarised): 4.5 min on 16 vCPUs (Intel Xeon)."]}}